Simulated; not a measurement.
{"series": "Guests making the same hops into vacancies of amorphous Mo₂C, in which only the guest changes", "guest": "Sb", "host": "amorphous Mo₂C", "what": "One Sb atom on a site of Mo, hopping into a vacancy of that site's element beside it. A real glass needn't diffuse by vacancies, which can close up, above all when it's warm.", "method": "Plane-wave PAW DFT in our DFT code, in neutral cells at the host's own lattice, with a Gaussian smearing of 0.1 eV and no vibrational terms. r²SCAN relaxed the atoms to about 0.025 eV/Å, and ran climbing-image elastic bands to 0.06, at the one k-point (¼, ¼, ¼) and without the program's default test that a top has only one unstable direction. Its energies are single points with a search for lower electronic states, on a shifted 2×2×2 mesh, with a smooth cutoff centred on 510 eV, and are extrapolated to no smearing. PBEsol and RPBE have the same structures, scaled to the host's volume in that functional, with no relaxation or search of their own, so a very low barrier can come out negative. They start from r²SCAN's state, or for a foreign guest from V to Ni afresh, with a moment on it.", "search": "The learned potential PET-MAD-S 1.6 tried 24 random vacancies, each with up to three of its nearest like atoms. 24 stayed open at both ends of a hop with a barrier, and each took its easiest such hop. r²SCAN ran 12 of them for the host's own atom, and these are among those that it confirmed. So they aren't a fair sample of all its sites, and probably favour that atom over a guest. A guest starts from that atom's band. The potential also relaxed three bowed paths for it, and r²SCAN ran the lowest that went another way, if that was about as low. Other neighbours' hops, and the vacancy's way back round the guest, weren't tried.", "definitions": "The substitution energy is that of exchanging a host atom for the guest, with both elements as reservoirs. It and the binding count from any lower state to which the host relaxed once its atom was put back (host_settled_by_eV). A vacancy's formation energy is against its own element too. The binding is positive where the guest makes the vacancy cheaper to form. The barrier is the path's top over its start. The activation over the host's own atom is the guest's barrier, less that atom's on the same hop and less the binding. An element's reference is its crystal, relaxed in each functional: rhombohedral Sb; body-centred cubic Mo. A rate is (kT/h) exp(−barrier/kT), with that prefactor assumed, for a guest that is already at the start. It ignores the hop back, and so is no rate of diffusion. Neighbours lie within 0.45 Å of the sum of the two covalent radii. Charges and volumes are Bader's, and are null where the program warned of unstable basins at or beside the guest, and for Be, whose charges proved erratic. Moments are Hirshfeld's, and in a host that is otherwise no magnet a small one on the cell alone may be an artefact. atoms_near lists those within 3.6 Å of the guest, by their x, y and z from it in Å. band is at the one k-point, and gives each image's distance of the guest from its start in Å, and its energy in eV. Of the other bands, an unfinished one was usually stopped as too high, so its top is no saddle, and one to no well ends under 0.05 eV below its top. band's_warnings are the program's own codes. estimated_change_at_a_relaxed_volume_eV comes from the pressures and the bulk modulus, and isn't included in any value.", "lab_check": "This sort of host hasn't been checked. In metallic glasses, changes between guests in the main method's mean activation over the host's own atom missed those in measured activation energies of diffusion by 105% of their size.", "known_errors": "Sites differ, and one guest's barriers in one host scatter by a median 60% of their mean. A missed path leaves a barrier too high. Twice as many bowed paths from another seed moved 48 barriers by a mean of 0.000 eV (0.0% of their mean size). Going from the one k-point to the mesh moved 1309 barriers of voids and vacancies by a mean of 0.05 eV (5% of their mean size), and a 3×3×3 mesh then moved 16 voids' barriers by a mean of 0.02 eV (1% of their mean size). VASP's r²SCAN, on the same structures, differed from 23 barriers by a mean of 0.005 eV (0.5% of their mean size). The test of a top's order left 13 voids' barriers unchanged, 12 of them in metallic glasses. Three more, in trial cells of nitrides, gave no comparison, as the repeat found a lower start. No larger cell was tried.", "the_host": {"cells": "3 periodic cells with no surface, chosen from four or five for a low energy and no strong Bragg peak, though so small a cell can be partly ordered or demixed. Learned potentials quenched them from the melt (NEP89, under 1 GPa, at about 40 and 200 K/ps). The learned PET-MAD-S 1.6 annealed each briefly and kept whichever of 470 or more local disturbances, swaps of unlike atoms among them, lowered it, and r²SCAN relaxed it to about zero stress. Such a glass can still settle further, and a deposited film can be more porous, less pure or crystalline.", "atoms_in_a_cell": {"C": 36, "Mo": 72}, "in_r²SCAN_without_spin": {"density_g_cm3": 9.02, "one_cell's_rough_bulk_modulus_GPa": 280, "states_at_the_Fermi_level_per_eV_and_atom": 0.53, "mean_Bader_charges_e": {"C": -1.48, "Mo": 0.74}}}, "over_the_hops": {"on_Mo_sites": {"substitution_energy_eV": {"count": 4, "mean": {"r²SCAN": 1.55, "PBEsol": 1.42, "RPBE": 1.55}, "r²SCAN's_range": [0.84, 2.64], "r²SCAN's_standard_error": 0.43, "methods'_agreement_beyond_0.05_eV": {"on_each_member's_sign": {"agree": 4, "disagree": 0}, "on_each_pair's_order": {"agree": 5, "disagree": 0, "too_close_to_tell": 1}}}, "binding_to_the_vacancy_eV": {"count": 4, "mean": {"r²SCAN": 0.62, "PBEsol": 0.64, "RPBE": 0.59}, "r²SCAN's_range": [0.44, 0.89], "r²SCAN's_standard_error": 0.11, "methods'_agreement_beyond_0.05_eV": {"on_each_member's_sign": {"agree": 4, "disagree": 0}, "on_each_pair's_order": {"agree": 5, "disagree": 0, "too_close_to_tell": 1}}}, "barrier_eV": {"count": 2, "mean": {"r²SCAN": 0.64, "PBEsol": 0.57, "RPBE": 0.58}, "r²SCAN's_range": [0.21, 1.08], "r²SCAN's_standard_error": 0.43, "methods'_agreement_beyond_0.05_eV": {"on_each_member's_sign": {"agree": 2, "disagree": 0}, "on_each_pair's_order": {"agree": 1, "disagree": 0}}}, "activation_over_the_host's_own_atom_eV": {"count": 2, "mean": {"r²SCAN": -0.82, "PBEsol": -0.77, "RPBE": -0.75}, "r²SCAN's_range": [-1.53, -0.11], "r²SCAN's_standard_error": 0.71, "methods'_agreement_beyond_0.05_eV": {"on_each_member's_sign": {"agree": 2, "disagree": 0}, "on_each_pair's_order": {"agree": 1, "disagree": 0}}}}}, "hops": [{"hop": 1, "cell": 1, "between_sites_of": "Mo", "no_barrier": "From both sites the guest relaxed to within 1 Å of one place, so it makes no hop between them.", "substitution_energy_eV": {"r²SCAN": 0.87, "PBEsol": 0.75, "RPBE": 0.93}, "binding_to_the_vacancy_eV": {"r²SCAN": 0.44, "PBEsol": 0.48, "RPBE": 0.42}, "barrier_of_the_host's_own_atom_eV": {"r²SCAN": 0.32, "PBEsol": 0.25, "RPBE": 0.34}, "vacancy's_formation_energy_with_no_guest_eV": {"r²SCAN": 1.56, "PBEsol": 1.97, "RPBE": 1.5}, "in_r²SCAN": {"with_no_vacancy": {"distance_from_the_site_Å": 0.3, "neighbours": {"C": {"count": 1, "shortest_Å": 2.57, "mean_Å": 2.57}, "Mo": {"count": 9, "shortest_Å": 2.61, "mean_Å": 2.81}}, "charge_e": -0.28, "volume_Å³": 19.1, "moment_μB": 0.0}, "at_the_start": {"neighbours": {"C": {"count": 1, "shortest_Å": 2.32, "mean_Å": 2.32}, "Mo": {"count": 8, "shortest_Å": 2.71, "mean_Å": 2.86}}, "charge_e": -0.11, "volume_Å³": 21.3, "moment_μB": 0.0, "atoms_near": "C 1.12 0.95 1.79; Mo 0.12 1.72 -2.09; Mo 0.63 -1.30 2.35; Mo 2.20 -1.79 -0.11; Mo -1.54 -0.70 -2.28; C -2.27 -1.65 -0.51; Mo 2.05 2.02 0.00; Mo -0.65 -2.85 0.16; Mo -2.32 -0.84 1.60; Mo 1.92 -0.37 -2.32; C -1.42 2.75 -1.01; Mo 2.97 0.13 1.92"}}}, {"hop": 2, "cell": 1, "between_sites_of": "Mo", "no_barrier": "From both sites the guest relaxed to within 1 Å of one place, so it makes no hop between them.", "doubts": ["Some of these results are doubtful; see the notes after them."], "substitution_energy_eV": {"r²SCAN": 2.64, "PBEsol": 2.63, "RPBE": 2.64}, "binding_to_the_vacancy_eV": {"r²SCAN": 0.71, "PBEsol": 0.79, "RPBE": 0.67}, "barrier_of_the_host's_own_atom_eV": {"r²SCAN": 1.57, "PBEsol": 1.57, "RPBE": 1.57}, "vacancy's_formation_energy_with_no_guest_eV": {"r²SCAN": 2.3, "PBEsol": 2.8, "RPBE": 2.22}, "in_r²SCAN": {"with_no_vacancy": {"distance_from_the_site_Å": 0.4, "neighbours": {"C": {"count": 1, "shortest_Å": 2.55, "mean_Å": 2.55}, "Mo": {"count": 11, "shortest_Å": 2.68, "mean_Å": 2.93}}, "charge_e": -0.11, "volume_Å³": 18.3, "moment_μB": 0.0}, "at_the_start": {"neighbours": {"Mo": {"count": 7, "shortest_Å": 2.63, "mean_Å": 2.8}}, "charge_e": -0.05, "volume_Å³": 20.5, "moment_μB": 0.0, "atoms_near": "Mo 2.60 0.39 -0.04; Mo -2.37 0.01 -1.33; Mo -1.63 1.77 1.37; C -0.83 -1.34 -2.30; Mo -1.17 -2.49 -0.48; C -1.46 -0.21 2.39; C -1.86 1.99 -0.73; Mo 1.41 -2.41 0.42; Mo 0.99 2.58 0.90; Mo 1.38 -1.48 -2.16; C 1.67 0.06 2.55; C 2.10 2.26 -0.84; Mo 0.29 -1.58 2.98; Mo 0.10 1.16 3.32; C -0.34 -3.15 1.53; Mo -3.31 -0.25 1.19"}}, "notes_on_the_results": {"doubts": ["At the start, a host atom lies over 1 Å from its place in the hop of the host's own atom."]}}, {"hop": 3, "cell": 2, "between_sites_of": "Mo", "doubts": ["Some of these results are doubtful; see the notes after them."], "barrier_eV": {"r²SCAN": 0.21, "PBEsol": 0.13, "RPBE": 0.18}, "end_over_start_eV": {"r²SCAN": -0.15, "PBEsol": -0.25, "RPBE": -0.1}, "substitution_energy_eV": {"r²SCAN": 0.84, "PBEsol": 0.66, "RPBE": 0.79}, "binding_to_the_vacancy_eV": {"r²SCAN": 0.89, "PBEsol": 0.9, "RPBE": 0.83}, "activation_over_the_host's_own_atom_eV": {"r²SCAN": -1.53, "PBEsol": -1.46, "RPBE": -1.43}, "barrier_of_the_host's_own_atom_eV": {"r²SCAN": 0.85, "PBEsol": 0.68, "RPBE": 0.78}, "vacancy's_formation_energy_with_no_guest_eV": {"r²SCAN": 2.46, "PBEsol": 2.88, "RPBE": 2.36}, "log10_of_the_hop's_rate_per_s": {"100 °C": {"r²SCAN": 10.0, "PBEsol": 11.1, "RPBE": 10.5, "spread": 1.1}, "400 °C": {"r²SCAN": 11.6, "PBEsol": 12.2, "RPBE": 11.8, "spread": 0.6}}, "in_r²SCAN": {"with_no_vacancy": {"distance_from_the_site_Å": 0.2, "neighbours": {"Mo": {"count": 10, "shortest_Å": 2.71, "mean_Å": 2.9}}, "charge_e": -0.33, "volume_Å³": 20.2, "moment_μB": 0.0}, "at_the_start": {"neighbours": {"Mo": {"count": 9, "shortest_Å": 2.7, "mean_Å": 2.94}}, "charge_e": -0.3, "volume_Å³": 22.6, "moment_μB": 0.0, "atoms_near": "Mo -2.59 0.10 0.76; Mo 2.03 -1.79 -0.05; Mo 1.49 -0.42 2.34; Mo 0.03 2.55 -1.19; C -0.44 0.21 2.84; Mo 1.84 0.20 -2.24; Mo -1.08 -1.79 2.04; C 2.90 0.20 -0.51; Mo -1.99 0.60 -2.20; C 0.05 1.29 -2.85; Mo 1.64 2.30 1.53; C -3.10 -0.73 -0.99; Mo -0.96 2.30 2.28"}, "at_the_top": {"neighbours": {"Mo": {"count": 8, "shortest_Å": 2.62, "mean_Å": 2.93}}, "charge_e": -0.25, "volume_Å³": 22.8, "moment_μB": 0.0, "atoms_near": "Mo 2.35 -1.14 0.23; Mo -2.33 0.79 1.05; Mo -0.94 -1.20 2.35; Mo -1.74 1.25 -1.91; Mo 2.03 0.83 -1.93; C -2.92 -0.04 -0.70; Mo 1.64 0.29 2.56; Mo 0.15 -3.12 0.28; C 3.03 0.87 -0.14; C -0.27 0.87 3.04; C 0.28 1.95 -2.55; C -0.29 -2.80 -1.77; Mo 0.21 3.23 -0.91; C -1.47 -0.49 -3.03; Mo 1.54 -2.06 -2.41"}, "moving_most_across_the_top": "the guest", "at_the_end": {"neighbours": {"Mo": {"count": 7, "shortest_Å": 2.66, "mean_Å": 2.85}}, "charge_e": -0.08, "volume_Å³": 21.2, "moment_μB": 0.0}, "jump_Å": 1.27, "neighbours_left_behind": 4, "other_atoms_that_moved_over_1_Å": ["C 1.1"], "band": [[0.0, 0.0], [0.2, 0.05], [0.4, 0.13], [0.8, 0.2], [0.9, 0.19], [1.1, 0.16], [1.2, 0.11], [1.2, -0.05], [1.3, -0.12]], "moved_with_spin": false, "rise_in_the_cell's_pressure_from_start_to_top_GPa": -0.25, "estimated_change_at_a_relaxed_volume_eV": {"barrier": 0.0}}, "notes_on_the_results": {"doubts": ["At the start, a host atom lies over 1 Å from its place in the hop of the host's own atom.", "At the end, the guest lies over 1 Å from its place in the hop of the host's own atom."]}}, {"hop": 4, "cell": 3, "between_sites_of": "Mo", "barrier_eV": {"r²SCAN": 1.08, "PBEsol": 1.01, "RPBE": 0.99}, "end_over_start_eV": {"r²SCAN": 0.05, "PBEsol": -0.06, "RPBE": 0.02}, "substitution_energy_eV": {"r²SCAN": 1.85, "PBEsol": 1.66, "RPBE": 1.82}, "binding_to_the_vacancy_eV": {"r²SCAN": 0.44, "PBEsol": 0.39, "RPBE": 0.46}, "activation_over_the_host's_own_atom_eV": {"r²SCAN": -0.11, "PBEsol": -0.09, "RPBE": -0.07}, "barrier_of_the_host's_own_atom_eV": {"r²SCAN": 0.75, "PBEsol": 0.71, "RPBE": 0.61}, "vacancy's_formation_energy_with_no_guest_eV": {"r²SCAN": 1.33, "PBEsol": 1.71, "RPBE": 1.27}, "log10_of_the_hop's_rate_per_s": {"100 °C": {"r²SCAN": -1.7, "PBEsol": -0.7, "RPBE": -0.5, "spread": 1.2}, "400 °C": {"r²SCAN": 5.1, "PBEsol": 5.6, "RPBE": 5.7, "spread": 0.6}}, "in_r²SCAN": {"with_no_vacancy": {"distance_from_the_site_Å": 0.4, "neighbours": {"Mo": {"count": 10, "shortest_Å": 2.56, "mean_Å": 2.85}}, "charge_e": -0.16, "volume_Å³": 18.1, "moment_μB": 0.0}, "at_the_start": {"neighbours": {"Mo": {"count": 9, "shortest_Å": 2.57, "mean_Å": 2.83}}, "charge_e": -0.15, "volume_Å³": 19.2, "moment_μB": 0.0, "atoms_near": "Mo 1.50 -1.93 0.77; Mo -0.42 2.35 -1.17; Mo -2.43 0.53 0.98; C -0.91 0.59 2.45; C 1.36 2.31 0.27; Mo -1.51 -0.09 -2.24; C 2.20 -1.03 -1.19; Mo 2.74 0.63 -0.13; Mo -1.71 -2.26 -0.37; Mo 0.69 -2.21 -1.95; Mo -0.94 -1.46 2.51; Mo 1.53 0.45 -2.67; C -2.73 -1.55 1.38"}, "at_the_top": {"neighbours": {"C": {"count": 2, "shortest_Å": 2.22, "mean_Å": 2.3}, "Mo": {"count": 8, "shortest_Å": 2.7, "mean_Å": 2.92}}, "charge_e": 0.15, "volume_Å³": 20.7, "moment_μB": 0.0, "atoms_near": "C -1.85 -0.16 1.22; C 0.92 1.68 -1.42; Mo 0.69 -2.52 -0.68; Mo 2.20 -0.05 -1.60; Mo -1.58 1.98 1.07; Mo -1.56 -2.21 1.12; Mo 2.00 2.11 0.39; Mo -2.99 -0.25 -0.49; Mo -1.03 1.53 -2.52; Mo -0.71 0.09 3.09; C 1.49 -1.68 -2.57; C 3.45 0.45 0.19; Mo 3.08 -1.63 0.60; Mo 0.91 -2.26 2.59"}, "moving_most_across_the_top": "the guest", "at_the_end": {"neighbours": {"C": {"count": 1, "shortest_Å": 2.33, "mean_Å": 2.33}, "Mo": {"count": 9, "shortest_Å": 2.65, "mean_Å": 2.9}}, "charge_e": 0.1, "volume_Å³": 18.7, "moment_μB": 0.0}, "jump_Å": 2.76, "neighbours_left_behind": 6, "other_atoms_that_moved_over_1_Å": [], "band": [[0.0, 0.0], [0.4, 0.25], [1.1, 0.89], [1.7, 1.1], [2.2, 0.72], [2.6, 0.19], [2.8, 0.06]], "moved_with_spin": false, "rise_in_the_cell's_pressure_from_start_to_top_GPa": -0.06, "estimated_change_at_a_relaxed_volume_eV": {"barrier": 0.0}}}], "run_times": ["r²SCAN relaxations and elastic bands in our DFT code, for a hop into a vacancy, 4 runs (107 atoms): 26 to 34 s each on one H200.", "searches for lower electronic states, and single points in r²SCAN, PBEsol and RPBE, in our DFT code, 5 runs (107 to 108 atoms): 27 to 96 s each on one H200.", "a search for paths on the learned potential PET-MAD-S 1.6, 4 runs (107 atoms): 38 to 765 s each on 4 vCPUs (AMD EPYC).", "r²SCAN relaxations and elastic bands in our DFT code, for a hop into a vacancy, 4 runs (107 atoms): 15 to 43 s each on one H100.", "searches for lower electronic states, and single points in r²SCAN, PBEsol and RPBE, in our DFT code, 10 runs (107 to 108 atoms): 28 to 89 s each on one H100.", "r²SCAN relaxations in our DFT code, of a guest on the host's site, 4 runs (108 atoms): 132 to 271 s each on 8 vCPUs (AMD EPYC 9755).", "r²SCAN relaxation of an element's crystal in our DFT code, 2 runs (1 to 2 atoms): 9 to 18 s each on 8 vCPUs (AMD EPYC).", "PBEsol relaxation of an element's crystal in our DFT code, 2 runs (1 to 2 atoms): 7 to 12 s each on 8 vCPUs (AMD EPYC).", "RPBE relaxation of an element's crystal in our DFT code, 2 runs (1 to 2 atoms): 6 to 16 s each on 8 vCPUs (AMD EPYC)."]}